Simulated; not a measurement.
{"formula": "Ga4AlSb5", "space_group": "R3m", "property": "point defect", "of": {"defect": "Sb vacancy", "site": ["Sb", "3a", 0, 0, 0.2503]}, "method": {"name": "r²SCAN+rVV10 supercell at one k-point, searched from several starting structures in PBEsol, corrected for its size, and set against HSE06's band edges", "program": "VASP 6.6.1, with our DFT code for the band edges and the permittivity, and pydefect 0.10.1 for the correction", "known_error": "Seven anion vacancies' levels were 0.6 eV from measured ones on average; formation energies were 0.5 eV off for Schottky and Frenkel pairs, nearly all in halides, and a like calculation of neutral oxygen vacancies was 0.8 eV off."}, "notes": ["The remaining notes are on the crystal's structure and ground state.", "Without spin–orbit coupling, a narrow gap in r²SCAN+rVV10 of a compound of Sb, Te, Hg or Tl can be too wide as well as too narrow.", "With spin–orbit coupling a gap in r²SCAN+rVV10 is usually too narrow, so it needn't be nearer the real one than the gap without."], "caution": "Some of these results are doubtful; see the notes after them.", "structure": {"cell": {"a": 4.325, "c": 52.961}, "sites": [["Ga", "3a", 0, 0, 0], ["Ga", "3a", 0, 0, 0.2004], ["Ga", "3a", 0, 0, 0.3998], ["Ga", "3a", 0, 0, 0.6002], ["Al", "3a", 0, 0, 0.8], ["Sb", "3a", 0, 0, 0.0499], ["Sb", "3a", 0, 0, 0.2503], ["Sb", "3a", 0, 0, 0.4498], ["Sb", "3a", 0, 0, 0.6501], ["Sb", "3a", 0, 0, 0.8504]], "relaxed_in": "r²SCAN+rVV10", "starting_structure": "a guess, made by putting other elements into another crystal's structure, and relaxing or resizing it with learned potentials"}, "values": {"host_band_gap_eV": 0.96, "stable_charges": [1, -1, -3], "further_charges_may_be_stable": true, "transition_levels": [{"charges": "+1/-1", "above_valence_band_eV": 0.26, "below_conduction_band_eV": 0.71}, {"charges": "-1/-3", "above_valence_band_eV": 0.33, "below_conduction_band_eV": 0.63}], "formation_energy_with_fermi_level_at_valence_band_top_eV": {"+2": 3.19, "+1": 2.59, "-1": 3.1, "-2": 3.46, "-3": 3.76}, "formation_energy_with_fermi_level_in_mid_gap_eV": 2.32, "growth_for_these_energies": {"favours_the_defect": "most", "chemical_potentials_from_elements_at_0_K_eV": {"Sb": -0.41}, "in_equilibrium_with": ["elemental Ga", "solid GaSb from the Materials Project"]}, "opposite_growth": {"chemical_potentials_from_elements_at_0_K_eV": {"Sb": 0.0}, "in_equilibrium_with": ["elemental Sb"], "adds_to_formation_energy_eV": 0.41}, "capture_of_a_carrier": {"charge_before": -1, "captures": "electron", "zero_phonon_line_eV": 0.6, "relaxation_energy_eV": 0.77, "mean_phonon_energy_meV": null, "huang_rhys_factor": null, "classical_barrier_to_nonradiative_capture_eV": null, "emission_peak_if_radiative_eV": null, "emission_width_at_300_K_eV": null}}, "ground_state": {"method": "r²SCAN+rVV10", "program": "our DFT code", "energy_above_hull_meV_per_atom": 1, "magnetic_order": "none"}, "notes_on_the_results": {"notes": ["Charges from +3 to −3 were calculated, in a supercell of 70 atoms whose images lie 11.4 Å apart. There, at one mean-value k-point, away from Γ, VASP relaxed 24 defect structures with PBEsol, and then, with r²SCAN+rVV10, the best at each charge that the defect held. A relaxation stops, often at its first step in the second functional, once it is predicted to gain under 4 meV more in the first or 8 meV in the second, and that gain is counted. One that runs out of steps may have up to 50 meV left. The size correction (after Kumagai and Oba) uses a static permittivity of 15.0 to 15.2 by axis. Of three sites it is on the one that is lowest at a charge of +3, by 0.00 and 0.12 eV in PBEsol. Its other charges were started only there, and on another site its levels may differ. Of the five sites that Sb has, only three were calculated.", "Aligned by the mean electrostatic potential, HSE06's valence-band top lies 0.15 eV below r²SCAN+rVV10's, and its conduction-band bottom 0.21 eV above r²SCAN+rVV10's, whose gap is 0.60 eV with the supercell's settings. These values leave out spin–orbit coupling, which narrows the ground state's gap by 0.21 eV. Unless it is said below, a deep level stays put while those edges move, so its depth changes by that edge's shift.", "The level (+1/−1) takes more than one electron at once (negative U), and there the charge 0 lies 0.24 eV higher by a hydrogen-like estimate. The level (−1/−3) takes more than one electron at once, but there the charge −2 lies 0.03 eV higher, so near that a negative U isn't shown.", "At a charge of +1, its 4 nearest Ga (at first 2.64 Å away) move by up to 0.5 Å outwards and 0.6 Å inwards. At a charge of −1, its 4 nearest Ga (at first 2.64 Å away) move about 0.55 Å inwards. At a charge of −3, one Ga atom nearby moves 2.9 Å, into the empty site, and then has 3 Ga at 2.44 Å.", "At a charge of −1 the defect can capture an electron from the conduction-band bottom, which frees 0.60 eV. The atoms then rearrange, by 25.0 amu^½ Å in mass-weighted distance, and give 0.77 eV to phonons, which is more than that, so it gives off no light. An atom moves by 1.5 Å or more, so that distance is too long if a like site lies nearer. By the forces that set off that motion, the phonons' mean energy is 6 meV, and so the Huang–Rhys factor is 121. The two states' parabolas cross 0.01 eV up, which is the classical barrier to capture without light. Any error in HSE06's gap passes into these energies. This capture is at the level (−1/−2), 0.37 eV above the valence-band top and 0.60 eV below the conduction-band bottom. That isn't among the levels above, since the state at a charge of −2 misses being stable by 0.03 eV where it comes nearest. In that state, with one unpaired electron and 32% of the atoms' spin on two Sb, one Ga atom nearby moves 2.9 Å, into the empty site, and then has 3 Ga at 2.45 Å. One pair of parabolas doesn't describe so long a move, so the phonons' energy, the Huang–Rhys factor and the barrier can't be trusted. In our tests in GaN, this method's emission peaks were 0.15 to 0.9 eV too low.", "These numbers aren't settled, and are only for information. With the Fermi level at the valence-band top, the formation energy came out at 3.53 eV at a charge of +3.", "At a charge of +2, where it isn't stable, the last carriers may be the band's own, which only so small a cell holds near the defect. At a charge of −3 it has in effect become Ga on Sb's site beside a vacancy of Ga. No barrier to that change was calculated, so a plain vacancy may persist, with other levels. Only the nearest neighbours are listed, so longer bonds may be left out."]}, "run_times": {"this_property": ["Our DFT code, r²SCAN single point, 2 runs (10 atoms): 9 s (49 k-points) and 15 s (169 k-points) on 4 vCPUs (AMD EPYC).", "Our DFT code, r²SCAN single point with band energies, 3 runs (10 atoms, 100 k-points): from 14 s (bands at 7 k-points) to 27 s (bands at 55 k-points) on 4 vCPUs (AMD EPYC), summing to 57 s.", "Our DFT code, HSE06 single point with band energies (10 atoms, 64 k-points, bands at 2 k-points): 2.0 min on 16 vCPUs (AMD EPYC).", "Our DFT code, r²SCAN DFPT Γ-point phonons, permittivity and Born charges with their ground state (10 atoms, 169 k-points, further k-points of its own for the field's response): 4.4 min on 16 vCPUs (AMD EPYC).", "pydefect, finite-size charge corrections, 29 runs: 2 to 5 s each on 4 vCPUs, summing to 66 s.", "Its runs, timed or not, include those on the perfect crystal, and any on an element, but not those behind its hull of competing phases."]}}